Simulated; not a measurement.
{"film": "amorphous CaMgSi₂O₆", "guest": "Mn", "charge": "0", "method": "Plane-wave PAW DFT in our DFT code, at Γ, in fixed periodic cells with one added atom of the guest. Many starts were proposed by a learned potential, and r²SCAN found every structure here, with a cutoff of 330 eV, coarse grids and a held total spin. Energies are single points at those structures, with a free spin and the program's search for lower electronic states, in r²SCAN, r²SCAN+rVV10 and PBEsol at 570 eV, and in HSE06 and DD-PBE0 at 510 eV. (The cutoffs are smooth, and the program's warnings quote their upper ends, 10% higher.) Another method may prefer another site, spin or path than r²SCAN's. DD-PBE0 is PBE0 with 1/ε∞ of exact exchange, here 0.38. A full shell with a wide gap was tested for a magnetic state only in r²SCAN. There is no spin–orbit coupling, and no thermal or zero-point term. A cell's highest filled and lowest empty Kohn–Sham levels are given where they lie at the guest, shifted for its images, which can put them outside the gap.", "cells": "The film is modelled by 6 periodic cells, with no surface, which were chosen from 8 for a low energy, a wide gap and few dangling bonds. First the learned potential PET-MAD-S 1.6 quenched them from the melt at a median rate of about 70 K/ps, with springs to keep hot anions from pairing. r²SCAN, in an earlier build of our DFT code, then aged each by keeping whichever of over 100 local disturbances lowered it, and r²SCAN+rVV10 relaxed it to zero stress. This record uses 2 of them.", "check_against_measurements": "This film and charge haven't been checked. In the method's main check, which it missed, singly charged ions' barriers in SiO₂ and As₂Se₃ were about a quarter too low. Six looser comparisons were from 56% too low to 31% too high, and four disputed or doubtful measurements were missed by factors of 2 to 9.", "known_errors": "Cells' barriers scatter by a median 21% of their mean. A missed chain leaves a barrier too high, and a missed site too low. Searched twice as hard from another seed, 11 barriers under 2.8 eV moved by a mean of 7% (37% at worst). Higher ones are usually too high: 11 moved by a mean of 12% (39% at worst), mostly downwards. The RPA, at r²SCAN's structures, differed from 113 full shells' barriers by a mean of 4%, and VASP's r²SCAN from 14 barriers by 1%. In cells four times as large, 9 barriers at charge +1 moved by a mean of 1.4%, and 3 other saddles weren't found again. Real films have rarer and deeper traps, and other defects, than a few small cells do.", "film_alone": {"atoms_in_a_cell": {"Ca": 11, "Mg": 11, "O": 66, "Si": 22}, "density_g_per_cm3": 2.88, "r²SCAN_permittivity_at_Γ_as_a_median_of_three_cells": {"static": 7.91, "optical": 2.63}, "gap_at_Γ_eV": {"r²SCAN": 4.8, "r²SCAN+rVV10": 4.7, "PBEsol": 4.13, "HSE06": 5.9, "DD-PBE0": 7.95}}, "definitions": "A cell's barrier is the highest top on the lowest chain of hops found that takes the guest from its lowest site to a site at least 10 Å away, and counts from the lowest site. The search, in r²SCAN, pulled the guest from the low sites in many directions, ran elastic bands between some of them, converged the saddles that mattered, and relaxed to both sides of each. The other methods were run only at the first site and r²SCAN's one or two highest tops, so they can miss their own highest. It's that atom's own barrier, with no field and no other defect. The charge is the whole cell's, and the barrier has no correction for its images. The film's strain energy is that of its atoms as they stand, with the guest taken away, over the untouched film. Its lasting change compares the last site with the first, each emptied and relaxed. Two of the film's atoms count as bonded up to 0.33 Å over their covalent radii's sum, unless both are Si, Ge, B or P and they share two or more N, O or C neighbours. A bond is listed as broken or made only if their distance also changes by over 0.5 Å, and a metal's contacts with metals, Si or Ge aren't listed.", "this_charge's_mean_energy_over_the_stablest_at_mid-gap_eV": {"r²SCAN": 2.0, "HSE06": 2.63}, "mean_barrier_eV": {"r²SCAN": 2.28, "r²SCAN+rVV10": 2.29, "PBEsol": 2.0, "HSE06": 2.34, "DD-PBE0": 2.43}, "methods_spread_percent_of_r²SCAN's": 19, "methods_agree_on_the_cells'_order": true, "rates": {"about": "log₁₀ of the rate a second of such a move, from each method's mean barrier, with an assumed prefactor of 10¹³ a second, no field, and the film and the charge unchanged. An error of 0.2 eV is 1.5 powers of ten at 400 °C.", "100 °C": {"r²SCAN": -17.8, "r²SCAN+rVV10": -17.9, "PBEsol": -14.0, "HSE06": -18.6, "DD-PBE0": -19.8, "r²SCAN's_slowest_and_fastest_cells": [-18.8, -16.7]}, "400 °C": {"r²SCAN": -4.1, "r²SCAN+rVV10": -4.1, "PBEsol": -2.0, "HSE06": -4.5, "DD-PBE0": -5.2, "r²SCAN's_slowest_and_fastest_cells": [-4.6, -3.5]}}, "by_cell": {"cell 1": {"search": "245 pulls and 8 bands met 103 sites and 24 converged saddles, in 8,597 force calls, of which the last 3,864 gained little or nothing.", "barrier_eV": {"r²SCAN": 2.2, "r²SCAN+rVV10": 2.18, "PBEsol": 2.0, "HSE06": 2.3, "DD-PBE0": 2.41}, "r²SCAN": {"lowest_site": {"film's_bonds_changed": {"broken": {"Ca–O": 2, "Mg–O": 1, "Si–O": 2}, "made": {"Ca–O": 3, "Si–Si": 1}}, "neighbours_Å": "O 2.03, O 2.09, O 2.12, O 2.16", "guest's_Bader_charge_e": 1.52, "cell's_moment_μB": 5.0, "guest's_Hirshfeld_moment_μB": 4.57, "highest_filled_level": {"over_the_film's_valence_edge_eV": 0.86, "share_on_the_guest": 0.54}, "film's_strain_energy_eV": 8.83, "atoms_within_3.6_Å_of_the_guest_xyz": "O 1.92 -0.57 0.31; O -1.15 0.56 1.66; O 0.64 0.94 -1.79; O -0.22 -2.12 -0.36; O -2.17 -0.14 -1.92; O -2.43 1.76 -0.09; Ca 1.05 -2.38 1.59; Si 1.60 -0.16 -2.61; O 2.09 1.89 1.44; Si 2.87 -1.06 -0.89; Si -2.67 1.08 1.41; O 1.41 -0.48 2.95; Mg -0.57 0.01 3.47; Si -0.72 -3.23 -1.36; Si -2.95 1.29 -1.57"}, "highest_top": {"distance_from_the_lowest_site_Å": 10.3, "film's_bonds_changed_since_then": {"broken": {"Ca–O": 6, "Mg–O": 1}, "made": {"Ca–O": 7, "Mg–O": 1}}, "neighbours_Å": "O 1.97, O 1.98, O 2.01, O 2.35, Ca 3.25", "guest's_Bader_charge_e": 1.44, "cell's_moment_μB": 5.0, "guest's_Hirshfeld_moment_μB": 4.48, "highest_filled_level": {"over_the_film's_valence_edge_eV": 1.01, "share_on_the_guest": 0.62}, "lowest_empty_level": {"over_the_film's_valence_edge_eV": 4.18, "share_on_the_guest": 0.49}, "film's_strain_energy_eV": 10.57, "atoms_within_3.6_Å_of_the_guest_xyz": "O -1.92 -0.01 -0.44; O 1.10 1.22 -1.10; O 0.92 -1.57 0.86; O 0.39 -1.66 -1.61; Si 0.67 -2.62 -0.33; O 0.14 2.75 0.76; Mg 0.59 0.54 -2.78; Si 0.94 2.76 -0.62; Si -2.42 -0.12 -1.98; Ca -0.52 1.71 2.72; O 1.45 0.03 3.00; O -1.28 0.26 -3.07; O -0.85 -3.30 0.01; Mg 1.03 -2.05 2.68"}, "hops": [{"top_eV": 1.69, "neighbours_at_the_top_Å": "O 1.95, O 1.98, O 2.31", "next_site_eV": 1.25, "neighbours_there_Å": "O 2.05, O 2.08, O 2.08, O 2.28, O 2.58", "guest_moves_Å": 2.5, "film's_largest_move_Å": 0.5}, {"top_eV": 1.97, "neighbours_at_the_top_Å": "O 1.96, O 2.00, O 2.06, O 2.59, Ca 2.90", "next_site_eV": 0.36, "neighbours_there_Å": "O 2.00, O 2.10, O 2.24, O 2.30, O 2.51", "guest_moves_Å": 3.1, "film's_largest_move_Å": 1.6, "lesser_sites_passed": 2}, {"top_eV": 1.9, "neighbours_at_the_top_Å": "O 1.98, O 2.06, O 2.21, O 2.26", "next_site_eV": 1.33, "neighbours_there_Å": "O 2.08, O 2.13, O 2.20, O 2.25, O 2.32, O 2.49", "guest_moves_Å": 3.4, "film's_largest_move_Å": 1.4, "lesser_sites_passed": 2}, {"top_eV": 1.6, "neighbours_at_the_top_Å": "O 2.08, O 2.16, O 2.23, O 2.28, O 2.29, O 2.32", "next_site_eV": 1.24, "neighbours_there_Å": "O 2.11, O 2.14, O 2.25, O 2.27, O 2.27, O 2.28", "guest_moves_Å": 0.2, "film's_largest_move_Å": 1.4, "lesser_sites_passed": 2}, {"top_eV": 1.6, "neighbours_at_the_top_Å": "O 1.95, O 2.02, O 2.08, O 2.29, O 2.56", "next_site_eV": 1.31, "neighbours_there_Å": "O 1.96, O 2.03, O 2.10, O 2.23, O 2.56", "guest_moves_Å": 2.1, "film's_largest_move_Å": 1.5, "lesser_sites_passed": 3}, {"top_eV": 2.2, "neighbours_at_the_top_Å": "O 1.97, O 1.98, O 2.01, O 2.35, Ca 3.25", "next_site_eV": 1.78, "neighbours_there_Å": "O 2.00, O 2.06, O 2.08, O 2.19, Ca 3.04", "guest_moves_Å": 2.5, "film's_largest_move_Å": 2.1, "lesser_sites_passed": 3}], "film's_bonds_changed_at_the_end": {"broken": {"Ca–O": 6, "Mg–O": 1}, "made": {"Ca–O": 9}}, "lasting_change_in_the_film_eV": 0.0}}, "cell 2": {"search": "11 paths that a learned potential proposed, 780 pulls (151 of them drawing together atoms of the film that had lost a bond) and 17 bands met 252 sites and 90 converged saddles, in 31,067 force calls, of which the last 3,823 gained little or nothing.", "barrier_eV": {"r²SCAN": 2.36, "r²SCAN+rVV10": 2.39, "PBEsol": 2.01, "HSE06": 2.39, "DD-PBE0": 2.45}, "r²SCAN": {"lowest_site": {"film's_bonds_changed": {"broken": {"Ca–O": 8, "Mg–O": 9, "Si–O": 3}, "made": {"Ca–O": 7, "Mg–O": 11, "Si–O": 1}}, "neighbours_Å": "O 2.05, O 2.08, O 2.10, O 2.12", "guest's_Bader_charge_e": 1.5, "cell's_moment_μB": 5.0, "guest's_Hirshfeld_moment_μB": 4.56, "film's_strain_energy_eV": 7.65, "atoms_within_3.6_Å_of_the_guest_xyz": "O 0.85 -0.13 -1.86; O -0.33 -1.87 0.84; O -1.65 0.97 0.87; O 1.04 1.23 1.36; O 0.36 2.61 -0.88; Mg -0.58 2.71 0.80; Si 2.61 1.09 1.03; O 2.91 -0.51 0.64; Si -1.91 -2.26 1.18; Mg -0.34 0.85 -3.07; O -2.97 -1.59 0.14; Si 2.03 -0.99 -2.50; Si -2.32 1.17 2.34; Mg -3.58 0.21 0.14"}, "highest_top": {"distance_from_the_lowest_site_Å": 3.3, "film's_bonds_changed_since_then": {"broken": {"Ca–O": 9, "Mg–O": 10, "Si–O": 2}, "made": {"Ca–O": 10, "Mg–O": 10, "Si–O": 2}}, "neighbours_Å": "O 1.96, O 1.99, O 2.19, Si 2.36, Mg 2.75", "guest's_Bader_charge_e": 1.24, "cell's_moment_μB": 5.0, "guest's_Hirshfeld_moment_μB": 4.29, "highest_filled_level": {"over_the_film's_valence_edge_eV": 2.75, "share_on_the_guest": 0.26}, "lowest_empty_level": {"over_the_film's_valence_edge_eV": 4.54, "share_on_the_guest": 0.69}, "film's_strain_energy_eV": 6.83, "atoms_within_3.6_Å_of_the_guest_xyz": "O -1.22 1.38 -0.65; O 0.68 -0.90 1.64; O 1.58 -1.26 -0.83; Si 1.92 0.32 -1.35; O -0.84 -1.55 -2.03; Mg -1.21 -2.44 -0.37; O -0.08 2.44 1.33; Si -0.39 2.76 -0.32; O -2.66 -1.31 0.79; Mg -3.03 0.65 0.00; Si 0.18 -0.67 3.14; Mg 2.34 -2.16 0.80; O 3.27 0.58 -0.46; O -2.43 1.24 2.05; Si -1.12 2.00 2.55"}, "hops": [{"top_eV": 1.72, "neighbours_at_the_top_Å": "O 1.90, O 1.96, O 1.97", "next_site_eV": 0.1, "neighbours_there_Å": "O 2.00, O 2.09, O 2.15, O 2.29, O 2.32, O 2.55", "guest_moves_Å": 2.9, "film's_largest_move_Å": 2.9, "lesser_sites_passed": 5}, {"top_eV": 1.75, "neighbours_at_the_top_Å": "O 1.96, O 2.05, O 2.12, O 2.49, O 2.60, Si 2.62", "next_site_eV": 0.88, "neighbours_there_Å": "O 1.94, O 2.08, O 2.19, Si 2.41, O 2.54", "guest_moves_Å": 1.7, "film's_largest_move_Å": 3.5, "lesser_sites_passed": 7}, {"top_eV": 2.36, "neighbours_at_the_top_Å": "O 1.96, O 1.99, O 2.19, Si 2.36, Mg 2.75", "next_site_eV": 0.12, "neighbours_there_Å": "O 2.01, O 2.05, O 2.11, O 2.38, Si 2.50", "guest_moves_Å": 3.1, "film's_largest_move_Å": 1.3, "lesser_sites_passed": 1}, {"top_eV": 2.22, "neighbours_at_the_top_Å": "O 1.92, O 1.92, O 1.97, O 2.20, O 2.48", "next_site_eV": 1.12, "neighbours_there_Å": "O 1.88, O 1.93, O 1.96, O 2.05", "guest_moves_Å": 3.7, "film's_largest_move_Å": 1.7, "lesser_sites_passed": 6}, {"top_eV": 2.11, "neighbours_at_the_top_Å": "O 1.97, O 2.00, O 2.23, O 2.28, O 2.51, Ca 3.06", "next_site_eV": 1.37, "neighbours_there_Å": "O 2.04, O 2.06, O 2.11, O 2.11, O 2.46", "guest_moves_Å": 2.3, "film's_largest_move_Å": 1.2}, {"top_eV": 2.09, "neighbours_at_the_top_Å": "O 2.02, O 2.05, O 2.09, O 2.09, O 2.48", "next_site_eV": 2.07, "neighbours_there_Å": "O 2.04, O 2.05, O 2.07, O 2.12, O 2.56", "guest_moves_Å": 1.4, "film's_largest_move_Å": 1.2}], "film's_bonds_changed_at_the_end": {"broken": {"Ca–O": 11, "Mg–O": 9, "Si–O": 3}, "made": {"Ca–O": 10, "Mg–O": 10, "Si–O": 2, "Si–Si": 1}}, "lasting_change_in_the_film_eV": -1.32}}}, "run_times": ["further relaxations at one charge, in r²SCAN at the searches' cutoff, in our DFT code, 2 runs (111 atoms): 119 to 126 s each on one H100.", "a stretch of the search for hops, in r²SCAN at the searches' cutoff, in our DFT code, 4 runs (111 atoms): 491 to 4,218 s each on one H100.", "bands that could complete a lower chain, in r²SCAN at the searches' cutoff, in our DFT code, 2 runs (111 atoms): 35 to 65 s each on one H100.", "single points in r²SCAN, with the search for lower states, in our DFT code, 7 runs (110 to 111 atoms): 191 to 1,003 s each on 8 vCPUs (AMD EPYC 9755).", "single points in r²SCAN, then r²SCAN+rVV10, then PBEsol, with the search for lower states, in our DFT code, 5 runs (111 atoms): 264 to 380 s each on 8 vCPUs (AMD EPYC 9755).", "single points in HSE06, then DD-PBE0, with the search for lower states, in our DFT code, 5 runs (111 atoms): 27 to 47 s each on one H100.", "relaxations of the film with the guest taken out, in r²SCAN at the searches' cutoff, in our DFT code, 2 runs (110 atoms): 480 to 616 s each on 4 vCPUs (AMD EPYC 9755).", "searches for saddles and their ends with a learned potential, and not DFT, 2 runs (111 atoms): 219 to 378 s each on one shared H100.", "saddles from proposed paths, in r²SCAN at the searches' cutoff, in our DFT code (111 atoms): 546 s on one H100."]}